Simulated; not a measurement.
{"formula": "La2MoMnSi2C", "space_group": "Cm", "property": "magnetic moments under pressure", "method": {"name": "r²SCAN, from cells of slightly less and more volume with the shape and atoms relaxed, at 0 K", "program": "dft", "known_error": "In our tests of r²SCAN on three strongly magnetic metals, the net moment's fall with pressure was within 12% of the measured one in two of them, but three times too small in YFe₂, and in 29 crystals whose d ln m/d ln V was 1 or more, another meta-GGA found no magnetic order in half, and typically differed by a factor of two in the rest."}, "notes": ["The remaining notes are on the crystal's structure and ground state.", "r²SCAN can give a metal moments that are too large, or that the real one lacks, and can choose the wrong order."], "values": {"log_moment_slope_with_log_volume": 0.57, "hydrostatic_bulk_modulus_GPa": 65.4}, "structure": {"cell": {"a": 11.331, "b": 4.108, "c": 7.349, "beta": 126.13}, "sites": [["La", "2a", 0, 0, 0], ["La", "2a", 0.1262, 0, 0.5998], ["Mo", "2a", 0.3639, 0, 0.222], ["Mn", "2a", 0.7618, 0, 0.3799], ["Si", "2a", 0.3974, 0, 0.5888], ["Si", "2a", 0.7233, 0, 0.0081], ["C", "2a", 0.5568, 0, 0.2931]], "relaxed_in": "r²SCAN", "starting_structure": "a calculated one from the Open Quantum Materials Database"}, "ground_state": {"method": "r²SCAN", "program": "dft", "energy_above_hull_meV_per_atom": 27, "magnetic_order": "antiferromagnetic"}, "notes_on_the_results": {"notes": ["With 2% less and more volume (steps of 0.02 in ln V), and the shape and atoms relaxed, in the same magnetic order, the pressure changes by +1.26 and −1.36 GPa, which is a bulk modulus of 65.4 GPa. Each 1% of volume changes a by 0.29%, b by 0.18% and c by 0.10%, and the angles too.", "The integral of the spin density's size, which is 0.63 μB per atom, changes by −1.00% when squeezed and by +1.26% when stretched, so d ln m/d ln V is 0.57."]}, "run_times": {"this_property": ["r²SCAN relaxation in a fixed cell, 7 runs (14 atoms, 384 k-points, spin-polarised): from 63 s (3 steps) to 2.1 min (5 steps) on 16 vCPUs (AMD EPYC), summing to 12 min."]}}